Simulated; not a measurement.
{"formula": "Pr2O3", "space_group": "P-3m1", "property": "relaxed structure and ground state", "method": {"name": "HSEsol", "program": "our DFT code", "in_general": "The crystal is relaxed with density functional theory in our DFT code, a plane-wave PAW code, using HSEsol, a hybrid of PBEsol with a quarter of exact exchange at short range, with spin. DFT starts from a learned potential's guess (PET-MAD or PET-OMat) where that lies near the starting structure, and from the starting structure too where the guess goes far. A few collinear magnetic orders are tried wherever a moment survives, and the relaxation keeps the starting symmetry unless such an order lowers it. All this is at 0 K, for perfectly ordered crystals, without zero-point energy, spin–orbit coupling, a Hubbard U or long-range dispersion forces. Here r²SCAN relaxes each crystal first and searches its magnetic orders. HSEsol then relaxes it again on a coarser k-mesh, and its energy is corrected to the usual mesh by the change that r²SCAN shows between the two. In HSE06, where we tested it, that leaves an error of about 2 meV per atom in an insulator, and up to 20 in a metal. Where both functionals give a crystal no moments and a gap of over 0.15 eV, and r²SCAN shows that the coarser mesh displaces its structure, that is corrected in the same way.", "caveats": ["Holding 4f in the core can leave false steps in formation energy against La and Lu, which keep it in the valence. We haven't measured them in HSEsol. A frozen 4f shell overstates the lanthanides' contraction. In our r²SCAN tests against measured cells, insulators' volumes were typically 2% too large with Pr or Nd and 1 to 2% too small with Dy to Tm, against 0.5% too large with Y, La or Lu.", "HSEsol keeps HSE06's screening length, which HSE06's authors chose partly by its agreement with 13 solids' measured band gaps, and this crystal may have been among them.", "A structure of 1926 has it in P321. This is the accepted one, in P-3m1.", "Our PAW files hold the 4f electrons of Pr in the core, as those of a trivalent ion, so its 4f moments and levels are left out unless a method treats that shell by name."]}, "notes": ["Pr is calculated as trivalent, with its 4f electrons held in the core, so their moment and levels are left out. Its PAW file is pslibrary's, regenerated by Quantum ESPRESSO 7.5's atomic code with an added f projector that was set by agreement with VASP.", "Holding 4f in the core can leave false steps in formation energy against La and Lu, which keep it in the valence. We haven't measured them in HSEsol. A frozen 4f shell overstates the lanthanides' contraction. In our r²SCAN tests against measured cells, insulators' volumes were typically 2% too large with Pr or Nd and 1 to 2% too small with Dy to Tm, against 0.5% too large with Y, La or Lu."], "structure": {"cell": {"a": 3.859, "c": 6.008}, "sites": [["Pr", "2d", "1/3", "2/3", 0.2471], ["O", "1a", 0, 0, 0], ["O", "2d", "1/3", "2/3", 0.6455]], "relaxed_in": "HSEsol", "starting_structure": "a calculated one from the Materials Project", "before_relaxation": {"space_group": "P-3m1", "cell": {"a": 3.889, "c": 6.059}, "sites": [["Pr", "2d", "1/3", "2/3", 0.2472], ["O", "1a", 0, 0, 0], ["O", "2d", "1/3", "2/3", 0.6455]]}}, "values": {"volume_Å3_per_atom": 15.5, "density_g_per_cm3": 7.07, "formation_energy_eV_per_atom": -3.454, "band_gap_eV": 5.14, "least_direct_gap_eV": 5.45, "magnetic_order_without_4f_moments": "none"}, "notes_on_the_results": {"notes": ["Relaxed Pr₂O₃: space group P-3m1, 5 atoms in the primitive cell, 15.50 Å³ per atom, 7.07 g/cm³", "Neighbours: Pr has 7 O (3 at 2.32, 1 at 2.39 and 3 at 2.68 Å). O1 has 6 Pr at 2.68 Å. O2 has 4 Pr (3 at 2.32 and 1 at 2.39 Å). The shortest Pr–Pr distance is 3.71 Å.", "Formation energy: −3.454 eV per atom, from double hcp Pr (space group P6_3/mmc) and O₂ molecules.", "Magnetism: no moments. Pr's 4f moment is left out, since its 4f electrons are held in the core.", "r²SCAN had relaxed the crystal to 16.00 Å³ per atom.", "Band gap (HSEsol): 5.14 eV, indirect, from Γ to K. The least direct gap is 5.45 eV, at K. On this structure r²SCAN's gap is 4.21 eV, and its least direct gap is 4.50 eV."]}, "run_times": {"this_calculation": ["Our DFT code, r²SCAN single point, 4 runs (5 atoms): from 1 s (48 k-points) to 8 s (600 k-points) on 4 vCPUs, summing to 21 s.", "Our DFT code, r²SCAN relaxation (5 atoms, 144 k-points, 7 steps): 11 s on 4 vCPUs (AMD EPYC).", "Our DFT code, HSEsol relaxation (5 atoms, 48 k-points, 6 steps): 31 s on 16 vCPUs (Intel Xeon).", "Our DFT code, r²SCAN single point with band energies, 2 runs (5 atoms, 144 k-points): 5 s (bands at 8 k-points) and 7 s (bands at 100 k-points) on 4 vCPUs (Intel Xeon).", "Our DFT code, HSEsol single point with band energies (5 atoms, 75 k-points, bands at 5 k-points): 14 s on 16 vCPUs (AMD EPYC).", "Together these used 15 vCPU-minutes."]}}